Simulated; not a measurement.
{"formula": "Ru2Ge3", "space_group": "P-4c2", "property": "relaxed structure and ground state", "method": {"name": "r²SCAN", "program": "dft", "in_general": "The crystal is relaxed with density functional theory in a plane-wave PAW code, using r²SCAN, a meta-GGA functional, with spin. DFT starts from a learned potential's guess (PET-MAD or PET-OMat) where that lies near the starting structure, and from the starting structure too where the guess goes far. A few collinear magnetic orders are tried wherever a moment survives, and the relaxation keeps the starting symmetry unless such an order lowers it. All this is at 0 K, for perfectly ordered crystals, without zero-point energy, spin–orbit coupling, a Hubbard U or long-range dispersion forces."}, "structure": {"cell": {"a": 5.736, "c": 9.278}, "sites": [["Ru", "2a", 0, 0, 0.25], ["Ru", "2d", 0.5, 0.5, 0], ["Ru", "4i", 0, 0.5, 0.1233], ["Ge", "4e", 0.3265, 0.3265, 0.25], ["Ge", "8j", 0.1517, 0.2823, 0.9143]], "relaxed_in": "r²SCAN", "starting_structure": "a calculated one from the Materials Project", "before_relaxation": {"space_group": "P-4c2", "cell": {"a": 5.739, "c": 9.28}, "sites": [["Ru", "2a", 0, 0, 0.25], ["Ru", "2d", 0.5, 0.5, 0], ["Ru", "4i", 0, 0.5, 0.1235], ["Ge", "4e", 0.3267, 0.3267, 0.25], ["Ge", "8j", 0.1515, 0.2824, 0.9144]]}}, "values": {"volume_Å3_per_atom": 15.26, "density_g_per_cm3": 9.14, "formation_energy_eV_per_atom": -0.32, "cohesive_energy_eV_per_atom": 5.17, "band_gap_eV": 0.46, "least_direct_gap_eV": 0.46, "magnetic_order": "none"}, "notes_on_the_results": {"notes": ["Relaxed Ru₂Ge₃: space group P-4c2, 20 atoms in the primitive cell, 15.26 Å³ per atom, 9.14 g/cm³", "Neighbours: Ru1 has 6 Ge (4 at 2.39 and 2 at 2.65 Å) and 4 Ru at 3.10 Å. Ru2 has 8 Ge (4 at 2.49 and 4 at 2.71 Å) and 4 Ru at 3.09 Å. Ru3 has 8 Ge (6 at 2.42 to 2.60 and 2 at 3.10 Å) and 4 Ru (2 at 3.09 and 2 at 3.10 Å). Ge1 has 5 Ru (2 at 2.42, 1 at 2.65 and 2 at 2.71 Å) and 3 Ge (1 at 2.81 and 2 at 2.89 Å). Ge2 has 5 Ru (4 at 2.39 to 2.60 and 1 at 3.10 Å) and 4 Ge (1 at 2.89, 1 at 3.04 and 2 at 3.05 Å).", "Formation energy: −0.320 eV per atom, from hcp Ru (space group P6_3/mmc) and Ge (space group Fd-3m).", "Magnetism: no moments survive from a start with parallel spins.", "Band gap (r²SCAN): 0.46 eV, direct, at Γ."]}, "run_times": {"this_calculation": ["r²SCAN single point, 2 runs (20 atoms): 20 s (36 k-points, spin-polarised) and 53 s (128 k-points) on 4 vCPUs.", "r²SCAN relaxation (20 atoms, 75 k-points, 5 steps): 21 s on 4 vCPUs (Intel Xeon 6975P-C).", "r²SCAN single point with band energies, 3 runs (20 atoms, 72 k-points): from 28 s (bands at 5 k-points) to 53 s (bands at 63 k-points) on 4 vCPUs, summing to 2.0 min.", "Together these used 14 vCPU-minutes."]}}